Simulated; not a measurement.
{"material": "amorphous SiO₂/largely crystalline HfO₂ with an oxide layer of 50% Ge and 50% Ho", "family": "dipole layers between amorphous silica and largely crystalline hafnia", "design": {"dopant": "Ho", "codopant": "Ge", "share": 50}, "added_cations_1e14_per_cm2": {"Ge": 3.63, "Ho": 3.63}, "method": "Learned potentials made this structure. NEP89 quenched the two films, and PET-MAD relaxed them, and then, with every mass set to 25 u, melted the middle of the stack at 5000 K, held it at 3200 K for 4.5 ps, cooled it to 1400 K in 9 ps and then to 100 K, and relaxed it. r²SCAN in our DFT code at 500 eV (PAW, Γ point, dipole correction) then relaxed it for up to 12 steps, towards 0.12 eV/Å. Atoms tagged 0 stayed where the potentials put them, and those tagged 2 moved as one body. The undoped stacks' and crystalline oxides' values were calculated beforehand in our DFT code, with the same PAW files. A threshold shift is the vacuum step of a blank, which is the same stack with a layer of HfO₂, less this stack's. The learned potential is poor for open 4f shells, so it melted Y in place of Ho, and only the DFT relaxation tells the two apart. There Ho is trivalent, with its 4f electrons held in the core, so their levels are left out of the gap.", "check_against_measurements": "This method missed its check: for six elements, differences between mean shifts were 0.32 V off, where 0.25 was allowed and predicting no change gives 0.44. That supports a large change's direction, and not its size. The other quantities are unchecked. No measured shift was compared for Ge. No measured shift was compared for Ho.", "limits": "There is no silicon channel, gate metal or fixed charge, and the layer was put at the interface by hand. The potentials have no explicit long-range electrostatics. PET-MAD's energies favour large dipoles more than r²SCAN's do, so it probably exaggerates differences between layers. The slab's free faces can set its gap. The melt's height is fixed by an assumed volume for each oxide, which the added thickness mostly repeats.", "note": "This is one small glass. Its step scatters from glass to glass by 0.6 to 1.2 V, depending on the layer, so only the mean of many is a prediction. A state's shares are as our DFT code divides it among the atoms, and another division would give other shares.", "caution": "Some of these results are doubtful; see the notes after them.", "zero_of_the_shifts": "The blank only adds HfO₂ to HfO₂, which should shift nothing, yet its vacuum step lies 0.26 ± 0.05 V from that of the stack with no layer, for an unknown cause. So the zero of these shifts is unsure by about that much, and those from the blank were mostly more negative than the measured ones. This layer's mean shift is negative from the blank and positive from the stack with no layer, so the calculation doesn't show which way it moves a threshold.", "threshold_shift_of_all_cells_V": {"mean": -0.225, "standard_error": 0.069, "cells": 126, "mean_from_the_stack_with_no_layer": 0.033}, "r2SCAN": {"vacuum_step_hafnia_less_silica_eV": -1.853, "slab_gap_eV": 4.123, "highest_filled_state_shares": {"Si": 0.02, "O": 0.95, "Hf": 0.01, "Ho": 0.01, "Ge": 0.0}, "lowest_empty_state_shares": {"Si": 0.0, "O": 0.39, "Hf": 0.6, "Ho": 0.0, "Ge": 0.0}, "threshold_shift_V": 0.612, "largest_force_left_eV_per_angstrom": 0.056, "dopants": {"Ge": {"effective_coordination_number": 4.15, "oxygen_bond_angstrom": 1.771, "share_of_its_oxygens_on_Si": 0.29, "share_of_its_oxygens_on_Hf": 0.53}, "Ho": {"effective_coordination_number": 5.33, "oxygen_bond_angstrom": 2.263, "share_of_its_oxygens_on_Si": 0.32, "share_of_its_oxygens_on_Hf": 0.72}}, "Si_O_Si_bridges": 41, "oxygens_on_one_Si": 14, "O_O_bonds": 0}, "structure_from_the_learned_potentials": {"cell_angstrom": [10.5, 10.5, 29.0], "elements": "Si Si O O O O Si Si O Si Si Si O O Si O O O O O Si Si Si O Si Si O O Si Si O Si O O O O O Si Si O O O O O O O O O O O Si O Si O O O Si O O O Si O O O O O O O O Si Si O O O O O Hf Hf Hf O O O Hf O O O O O Hf O Hf O Hf O O O O Hf O O Hf O Hf Hf Hf O O Hf Hf O Hf O O O O O Hf O O O O O Hf Hf Hf O Hf O Hf O O O O O O Hf O O O O O Hf O Hf Ho O O Ge Ho O O Ho Ge O O O Ge O Ho O O O O O Ge O", "tags": "1110111010001000001010101001111100010000111001100100101001011110011001011121111112121222212121211222122211121122221211122121211222111122222211211111111111111111111111", "positions_angstrom": [[0.957, 3.186, 12.274], [8.18, 0.994, 9.162], [1.808, 5.618, 9.42], [2.651, 1.291, 7.186], [3.143, 3.871, 18.931], [0.604, 9.513, 11.544], [7.505, 7.655, 11.686], [8.625, 1.405, 6.077], [2.817, 8.023, 16.15], [2.862, 2.906, 7.117], [1.826, 6.92, 8.47], [10.411, 3.842, 6.027], [5.878, 7.594, 11.898], [6.499, 3.457, 7.35], [7.624, 4.631, 7.394], [4.256, 3.054, 6.196], [7.015, 5.874, 6.57], [8.949, 10.359, 5.654], [7.657, 7.968, 10.086], [7.37, 8.236, 5.529], [0.34, 0.497, 10.879], [3.783, 0.12, 7.224], [2.671, 4.382, 9.917], [3.461, 9.398, 6.193], [1.837, 8.518, 11.103], [7.291, 8.768, 8.735], [8.755, 1.414, 7.72], [8.806, 2.45, 19.78], [8.998, 4.835, 12.486], [7.547, 3.84, 10.157], [8.427, 4.348, 13.983], [4.931, 4.424, 11.869], [2.096, 7.242, 5.324], [6.136, 8.044, 7.845], [7.091, 1.838, 5.591], [1.764, 2.969, 13.67], [9.135, 4.276, 6.94], [0.604, 6.722, 5.811], [6.324, 7.329, 6.381], [3.176, 3.6, 8.575], [1.83, 3.468, 10.942], [3.203, 9.441, 11.128], [7.424, 2.297, 9.72], [7.843, 4.937, 8.958], [9.776, 2.42, 5.445], [0.262, 1.732, 11.952], [1.533, 8.112, 9.536], [1.421, 3.504, 6.61], [3.222, 7.095, 7.646], [8.712, 3.824, 11.262], [3.409, 7.758, 6.168], [8.639, 8.682, 7.776], [2.131, 6.583, 15.608], [4.869, 7.239, 5.66], [3.319, 0.863, 13.714], [10.0, 7.893, 5.546], [8.78, 8.806, 6.127], [1.658, 0.696, 9.909], [7.026, 10.352, 8.983], [3.883, 5.014, 10.788], [2.252, 1.72, 14.616], [6.241, 4.216, 10.999], [8.351, 6.262, 12.091], [5.224, 0.85, 7.0], [3.758, 9.966, 8.685], [1.026, 0.737, 15.055], [4.37, 3.139, 12.653], [0.204, 5.249, 5.19], [0.657, 6.54, 7.428], [3.204, 0.16, 10.061], [5.748, 2.313, 6.478], [9.436, 0.509, 10.068], [0.096, 4.543, 12.618], [5.987, 2.535, 20.107], [7.962, 2.514, 23.804], [5.966, 3.054, 14.867], [4.22, 7.288, 12.928], [9.895, 1.333, 16.078], [5.196, 7.893, 19.601], [6.376, 5.901, 20.069], [5.816, 3.858, 17.88], [2.712, 6.018, 23.798], [10.338, 7.758, 19.625], [10.403, 2.517, 23.747], [0.824, 0.761, 17.842], [7.964, 6.012, 23.799], [2.705, 9.518, 23.802], [10.357, 7.769, 21.79], [9.108, 7.766, 23.377], [1.436, 7.633, 18.373], [6.521, 9.514, 22.277], [0.875, 2.468, 19.986], [9.109, 0.763, 23.379], [1.003, 5.926, 20.236], [7.634, 4.26, 21.987], [7.701, 9.487, 16.113], [8.483, 1.364, 14.49], [3.855, 0.765, 23.377], [5.108, 0.764, 21.792], [7.637, 0.761, 21.991], [9.938, 4.183, 19.826], [5.108, 7.763, 21.79], [3.856, 7.767, 23.374], [3.858, 4.266, 23.379], [10.137, 0.725, 19.573], [3.821, 9.374, 19.833], [3.095, 6.224, 14.36], [1.272, 6.019, 22.271], [7.473, 9.663, 17.988], [3.976, 6.273, 19.415], [6.522, 6.013, 22.276], [7.636, 7.765, 21.989], [5.108, 4.264, 21.794], [10.359, 0.765, 21.791], [0.964, 9.61, 20.084], [10.404, 6.018, 23.744], [2.218, 5.772, 18.628], [8.796, 0.902, 17.811], [0.641, 4.421, 18.222], [2.386, 7.769, 21.983], [2.387, 0.768, 21.986], [5.296, 6.296, 16.206], [6.521, 2.511, 22.277], [7.376, 2.589, 18.257], [1.269, 9.518, 22.272], [8.316, 4.558, 18.442], [4.93, 0.644, 19.681], [10.4, 9.518, 23.746], [1.272, 2.517, 22.274], [2.71, 2.518, 23.803], [2.652, 5.409, 16.671], [6.347, 9.593, 20.102], [9.014, 6.139, 20.324], [9.353, 6.826, 17.944], [5.146, 9.514, 23.744], [9.109, 4.262, 23.374], [5.152, 2.514, 23.751], [5.154, 6.018, 23.75], [7.957, 9.514, 23.81], [2.386, 4.267, 21.987], [0.558, 6.44, 15.515], [4.994, 4.342, 19.572], [10.358, 4.263, 21.789], [1.959, 2.57, 17.829], [9.793, 5.005, 16.486], [4.119, 1.292, 10.756], [6.253, 0.838, 18.136], [7.636, 2.911, 14.726], [7.07, 9.889, 14.053], [6.918, 7.643, 18.423], [0.363, 2.965, 16.369], [4.439, 4.516, 15.3], [4.663, 7.887, 16.089], [8.302, 3.065, 16.39], [2.942, 2.44, 15.959], [3.343, 1.178, 18.575], [4.493, 1.4, 12.495], [6.004, 0.73, 12.828], [2.444, 9.582, 18.149], [2.367, 7.371, 12.085], [5.028, 8.507, 14.456], [4.847, 8.843, 17.576], [9.069, 9.366, 19.294], [8.096, 8.787, 12.636], [7.901, 6.255, 18.944], [5.077, 5.447, 13.119]]}, "structure_after_r2SCAN": {"cell_angstrom": [10.5, 10.5, 29.0], "elements": "Si Si O O O O Si Si O Si Si Si O O Si O O O O O Si Si Si O Si Si O O Si Si O Si O O O O O Si Si O O O O O O O O O O O Si O Si O O O Si O O O Si O O O O O O O O Si Si O O O O O Hf Hf Hf O O O Hf O O O O O Hf O Hf O Hf O O O O Hf O O Hf O Hf Hf Hf O O Hf Hf O Hf O O O O O Hf O O O O O Hf Hf Hf O Hf O Hf O O O O O O Hf O O O O O Hf O Hf Ho O O Ge Ho O O Ho Ge O O O Ge O Ho O O O O O Ge O", "tags": "1110111010001000001010101001111100010000111001100100101001011110011001011121111112121222212121211222122211121122221211122121211222111122222211211111111111111111111111", "positions_angstrom": [[0.947, 3.207, 12.19], [8.162, 0.997, 9.149], [1.809, 5.634, 9.425], [2.651, 1.291, 7.186], [2.941, 3.956, 18.715], [0.554, 9.532, 11.524], [7.466, 7.605, 11.626], [8.625, 1.405, 6.077], [2.594, 7.933, 15.797], [2.862, 2.906, 7.117], [1.826, 6.92, 8.47], [10.411, 3.842, 6.027], [5.832, 7.541, 11.755], [6.499, 3.457, 7.35], [7.624, 4.631, 7.394], [4.256, 3.054, 6.196], [7.015, 5.874, 6.57], [8.949, 10.359, 5.654], [7.689, 7.95, 10.052], [7.37, 8.236, 5.529], [0.31, 0.508, 10.847], [3.783, 0.12, 7.224], [2.687, 4.405, 9.9], [3.461, 9.398, 6.193], [1.763, 8.528, 11.058], [7.291, 8.768, 8.735], [8.755, 1.414, 7.72], [8.63, 2.545, 19.516], [9.003, 4.824, 12.403], [7.529, 3.821, 10.126], [8.443, 4.311, 13.896], [4.933, 4.428, 11.845], [2.096, 7.242, 5.324], [6.136, 8.044, 7.845], [7.091, 1.838, 5.591], [1.742, 2.993, 13.58], [9.135, 4.276, 6.94], [0.604, 6.722, 5.811], [6.324, 7.329, 6.381], [3.176, 3.6, 8.575], [1.85, 3.456, 10.882], [3.154, 9.423, 11.114], [7.378, 2.289, 9.682], [7.843, 4.937, 8.958], [9.776, 2.42, 5.445], [0.238, 1.76, 11.895], [1.495, 8.143, 9.484], [1.421, 3.504, 6.61], [3.222, 7.095, 7.646], [8.697, 3.774, 11.222], [3.409, 7.758, 6.168], [8.639, 8.682, 7.776], [1.959, 6.471, 15.264], [4.869, 7.239, 5.66], [3.279, 0.863, 13.614], [10.0, 7.893, 5.546], [8.78, 8.806, 6.127], [1.626, 0.674, 9.876], [7.026, 10.352, 8.983], [3.879, 5.08, 10.79], [2.2, 1.721, 14.493], [6.222, 4.184, 10.964], [8.312, 6.222, 12.017], [5.224, 0.85, 7.0], [3.758, 9.966, 8.685], [0.977, 0.731, 14.908], [4.284, 3.16, 12.575], [0.204, 5.249, 5.19], [0.657, 6.54, 7.428], [3.17, 0.144, 10.043], [5.748, 2.313, 6.478], [9.402, 0.512, 10.06], [0.103, 4.579, 12.501], [5.819, 2.614, 19.817], [7.786, 2.59, 23.508], [5.893, 3.046, 14.663], [4.142, 7.218, 12.738], [9.803, 1.307, 15.868], [4.992, 7.962, 19.302], [6.194, 5.975, 19.772], [5.583, 3.877, 17.575], [2.536, 6.095, 23.501], [10.168, 7.811, 19.333], [10.228, 2.593, 23.45], [0.665, 0.799, 17.602], [7.788, 6.089, 23.503], [2.53, 9.594, 23.505], [10.182, 7.846, 21.494], [8.933, 7.842, 23.08], [1.264, 7.712, 18.087], [6.346, 9.59, 21.98], [0.704, 2.544, 19.7], [8.934, 0.839, 23.082], [0.825, 5.998, 19.94], [7.459, 4.337, 21.691], [7.63, 9.524, 15.926], [8.396, 1.318, 14.288], [3.68, 0.841, 23.081], [4.932, 0.84, 21.496], [7.461, 0.838, 21.694], [9.733, 4.284, 19.536], [4.933, 7.839, 21.494], [3.68, 7.843, 23.078], [3.682, 4.342, 23.082], [9.98, 0.797, 19.319], [3.646, 9.46, 19.577], [3.011, 6.068, 14.1], [1.097, 6.095, 21.974], [7.352, 9.743, 17.784], [3.79, 6.342, 19.112], [6.346, 6.089, 21.979], [7.46, 7.841, 21.692], [4.932, 4.34, 21.497], [10.184, 0.841, 21.495], [0.819, 9.681, 19.804], [10.229, 6.094, 23.448], [2.03, 5.854, 18.317], [8.646, 0.95, 17.613], [0.432, 4.511, 17.938], [2.21, 7.846, 21.686], [2.211, 0.844, 21.689], [5.119, 6.292, 16.065], [6.345, 2.587, 21.981], [7.194, 2.64, 17.994], [1.094, 9.595, 21.975], [8.094, 4.637, 18.146], [4.756, 0.719, 19.398], [10.224, 9.595, 23.45], [1.097, 2.594, 21.977], [2.535, 2.594, 23.506], [2.459, 5.352, 16.399], [6.17, 9.665, 19.812], [8.818, 6.214, 20.038], [9.181, 6.9, 17.663], [4.971, 9.59, 23.448], [8.933, 4.339, 23.078], [4.977, 2.59, 23.454], [4.979, 6.094, 23.454], [7.782, 9.59, 23.513], [2.211, 4.343, 21.691], [0.388, 6.332, 15.146], [4.806, 4.422, 19.274], [10.183, 4.34, 21.492], [1.789, 2.64, 17.615], [9.603, 4.992, 16.184], [4.084, 1.288, 10.701], [6.08, 0.886, 17.848], [7.55, 2.856, 14.51], [6.932, 9.837, 13.918], [6.731, 7.74, 18.147], [0.213, 2.978, 16.122], [4.355, 4.475, 15.165], [4.419, 7.843, 15.859], [8.169, 3.04, 16.186], [2.87, 2.454, 15.824], [3.152, 1.246, 18.355], [4.46, 1.428, 12.425], [5.988, 0.79, 12.732], [2.27, 9.651, 17.91], [2.242, 7.342, 12.003], [4.891, 8.464, 14.252], [4.519, 8.844, 17.322], [8.91, 9.428, 19.097], [8.032, 8.722, 12.604], [7.714, 6.34, 18.639], [5.129, 5.44, 13.087]]}, "notes_on_the_results": {"known_limit": "Where our DFT code holds a lanthanide's 4f shell in the core, it uses pslibrary's PAW files with an added f projector. That projector was set by agreement with VASP, so a repeat in VASP isn't wholly independent. "}, "run_times": ["melt and quench of 2 cells with the learned potential PET-MAD, 64 runs (166 atoms): 2,345 to 5,804 s each on 4 vCPUs (AMD EPYC, Intel Xeon).", "r²SCAN relaxation in our DFT code, 127 runs (166 atoms): 104 to 1,293 s each on 16 vCPUs (AMD EPYC, Intel Xeon).", "HSE06 single point in our DFT code, 4 runs (166 atoms): 643 to 992 s each on 16 vCPUs (AMD EPYC)."]}